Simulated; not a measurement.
{"formula": "BaRu2As2", "space_group": "I4/mmm", "property": "pair of antisites", "of": {"defect": "As and Ru on each other's sites", "charge": 0}, "method": {"name": "r²SCAN supercell, relaxed in a fixed cell", "program": "dft", "known_error": "It wasn't checked against measurement; in our tests larger cells changed it by up to 0.52 eV, and may change it by more where the two atoms aren't neighbours or leave their sites."}, "notes": ["Two nearby atoms of unlike elements, from among As, Ba and Ru, were exchanged in a supercell of 50 atoms that repeats every 9.3 Å, and all atoms were relaxed in the fixed cell."], "values": {"energy_to_exchange_two_nearby_atoms_eV": 5.07}, "structure": {"cell": {"a": 4.163, "c": 12.396}, "sites": [["Ba", "2a", 0, 0, 0], ["Ru", "4d", 0, 0.5, 0.25], ["As", "4e", 0, 0, 0.349]], "relaxed_in": "r²SCAN", "starting_structure": "a calculated one from the Materials Project"}, "ground_state": {"method": "r²SCAN", "program": "dft", "energy_above_hull_meV_per_atom": 0, "magnetic_order": "none"}, "notes_on_the_results": {"notes": ["The cheapest pair that stays exchanged is As–Ru (2.42 Å), whose exchange takes 5.07 eV.", "The mean distance to the atoms that were nearest to each site goes from 2.42 to 2.42 Å with Ru on As's site (1 As and 3 Ru, which end at 2.34 to 2.55 Å) and from 2.42 to 2.63 Å with As on Ru's site (1 Ru and 3 As, which end at 2.34 to 2.89 Å). Those atoms are each site's nearest before the swap, and needn't be so afterwards. The only distance that shortens by 0.4 Å or more, to under 3.6 Å, is As–Ru, from 2.94 to 2.54 Å. In all, 2 As move by 0.7 Å.", "The exchanged atoms' moments: Ru +0.5 μB, against +0.0 on its own site. Each is counted in a sphere whose size follows the atom's shortest bond, so part of a change can come from that. It has a moment of 0.96 μB.", "A learned potential (PET-OMat) gave DFT its first guesses, and found no other low minimum by pushing the atoms around this pair, leaving aside any in which it goes back. Also relaxed: As–Ba (4.33 Å), 0.81 eV higher. Ba–Ru (3.73 Å) and As–Ba (3.49 Å) don't count, since on relaxing one of the two atoms goes back to its own site. But the exchange of Ba–Ru (3.73 Å) then leaves another defect, with an atom of Ru 2.2 Å from the nearest Ru site. That takes only about 4.7 eV, on the relaxation's k-points and with no further check, so the crystal may disorder more easily than its swap suggests. A further pair was relaxed only with that potential, which puts Ba–Ru (5.59 Å) higher, though it can misrank them."]}, "run_times": {"this_property": ["The learned potential PET-OMat, relaxations of a supercell with an antisite pair, 2 runs (50 atoms): 35 s (2 defect positions) and 39 s (3 defect positions) on 16 vCPUs.", "r²SCAN relaxation in a fixed cell, 7 runs (50 atoms, 18 k-points): from 1.7 min (5 steps) to 10 min (spin-polarised, 6 steps) on 16 vCPUs (Intel Xeon), summing to 33 min.", "r²SCAN single point, 10 runs: from 43 s (5 atoms, 1,750 k-points) to 26 min (50 atoms, 175 k-points, spin-polarised) on 16 vCPUs, summing to 58 min.", "r²SCAN single point (5 atoms, 180 k-points): 18 s on 4 vCPUs (Intel Xeon).", "Together these used 25 vCPU-hours.", "Its runs, timed or not, include those on the perfect crystal."]}}